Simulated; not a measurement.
{"formula": "SrMnS2", "space_group": "P2_1/c", "property": "band gap and magnetic moments under pressure", "method": {"name": "r²SCAN, from cells of slightly less and more volume with the shape and atoms relaxed, at 0 K", "program": "dft", "known_error": "In our tests of r²SCAN on nine mostly stiff crystals without moments, the gap's dE/d ln V was on average 1.0 eV from the measured one and its dE/dP 7 meV per GPa, though a soft crystal's error per GPa can be many times that, and those tests say nothing of a magnet's slopes."}, "notes": ["The remaining notes are on the crystal's structure and ground state.", "A non-collinear magnetic order, of which none was calculated, may be lower.", "r²SCAN can choose the wrong magnetic order, or give one to a crystal that really has none."], "caution": "The crystal's structure or ground state is in some doubt; see the notes after the results.", "structure": {"cell": {"a": 7.011, "b": 7, "c": 7.938, "beta": 106.7}, "sites": [["Sr", "4e", 0.2337, 0.2258, 0.0584], ["Mn", "4e", 0.2382, 0.748, 0.3108], ["S", "4e", 0.0031, 0.0007, 0.2627], ["S", "4e", 0.4294, 0.7214, 0.6096]], "relaxed_in": "r²SCAN", "starting_structure": "a calculated one from the Alexandria database"}, "values": {"gap_slope_with_pressure_meV_per_GPa": -74.1, "gap_slope_with_log_volume_eV": 3.79, "least_direct_gap_slope_with_log_volume_eV": 3.79, "log_moment_slope_with_log_volume": 0.2, "hydrostatic_bulk_modulus_GPa": 51.1}, "ground_state": {"method": "r²SCAN", "program": "dft", "energy_above_hull_meV_per_atom": 31, "band_gap_eV": 2.34, "magnetic_order": "antiferromagnetic"}, "notes_on_the_results": {"notes": ["With 2% less and more volume (steps of 0.02 in ln V), and the shape and atoms relaxed, in the same magnetic order, the pressure changes by +1.06 and −0.98 GPa, which is a bulk modulus of 51.1 GPa. Each 1% of volume changes a by 0.27%, b by 0.52% and c by 0.23%, and the angles too.", "The r²SCAN gap changes by −78 meV when squeezed and by +74 meV when stretched, so dE/d ln V is 3.79 eV and dE/dP is −74.1 meV per GPa.", "The gap stays direct, so the least direct gap has nearly the same slope.", "The integral of the spin density's size, which is 1.16 μB per atom, changes by −0.42% when squeezed and by +0.39% when stretched, so d ln m/d ln V is 0.20.", "The remaining notes are on the crystal's structure and ground state.", "Without a U, the gap in r²SCAN of a compound with moments on an open d shell can be several times too narrow."]}, "run_times": {"this_property": ["r²SCAN relaxation in a fixed cell, 7 runs (32 atoms, 60 k-points, spin-polarised): from 31 s (1 step) to 73 s (4 steps) on 16 vCPUs (AMD EPYC), summing to 5.8 min.", "r²SCAN single point with band energies, 3 runs (32 atoms, 60 k-points, spin-polarised): from 40 s (bands at 26 k-points) to 54 s (bands at 38 k-points) on 16 vCPUs (AMD EPYC), summing to 2.4 min.", "Together these used 2.2 vCPU-hours."]}}